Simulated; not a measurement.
{"formula": "FeVAsO6", "space_group": "P4_2nm", "property": "band gap", "method": {"name": "HSE06, without phonons or spin–orbit coupling", "program": "dft", "known_error": "In our tests on 44 magnetic insulators of 3d metals, HSE06 missed the measured gap, mostly an edge of absorption, by 0.7 eV on average, and was usually too wide."}, "notes": ["Whether the gap is direct is judged in the zone of the magnetic cell, which is twice as large as the crystal's primitive cell and folds its bands.", "Excitations within a partly filled d shell can absorb light far below this gap.", "The remaining notes are on the crystal's structure and ground state.", "r²SCAN+U can choose the wrong magnetic order, or give one to a crystal that really has none."], "values": {"band_gap_eV": 2.95, "gap_type": "indirect, but nearly direct", "least_direct_gap_eV": 2.97, "sizes_of_the_largest_moments_within_atomic_spheres_μB": {"Fe": 4.02, "V": 0.81}}, "structure": {"cell": {"a": 4.467, "c": 8.793}, "sites": [["Fe", "2a", 0, 0, 0], ["V", "2a", 0, 0, 0.3298], ["As", "2a", 0, 0, 0.6626], ["O", "4c", 0.1858, 0.1858, 0.5016], ["O", "4c", 0.1973, 0.1973, 0.817], ["O", "4c", 0.2103, 0.2103, 0.1657]], "relaxed_in": "r²SCAN+U (U = 2.5 eV on Fe and 1 eV on V)", "starting_structure": "a guess, made by putting other elements into another crystal's structure, and relaxing or resizing it with learned potentials"}, "ground_state": {"method": "r²SCAN+U", "program": "dft", "energy_above_hull_meV_per_atom": 4, "band_gap_eV": 1.62, "magnetic_order": "antiferromagnetic"}, "run_times": {"this_property": ["HSE06 single point with band energies (36 atoms, 32 k-points, bands at 5 k-points, spin-polarised): 1.9 min on 16 vCPUs (AMD EPYC)."]}}